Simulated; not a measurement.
{"formula": "NaYZnCl6", "space_group": "P-31c", "property": "relaxed structure and formation energy", "method": {"name": "r²SCAN+rVV10", "program": "dft"}, "notes": ["A learned potential took the relaxation's first steps, and DFT finished it. No distortion of lower symmetry was looked for, except any that an order of spins or orbitals brings, so the crystal may be unstable against one.", "The hull is built from a list of measured and predicted phases of these elements, in the same method. Most of those were relaxed by a learned potential and then loosely by DFT, which in a few left the potential's cell as it was.", "In our tests the cohesive energies of 22 transition metals missed by 0.4 eV per atom on average, and a compound carries its elements' errors in proportion.", "Our list of phases has no other structure of this formula, so none was compared.", "The gap of a halide in r²SCAN+rVV10 is typically 25 to 35% too narrow, by our tests."], "values": {"formation_energy_eV_per_atom": -2.137, "energy_above_hull_meV_per_atom": 22, "cohesive_energy_eV_per_atom": 3.81, "band_gap_eV": 5.0, "gap_is_direct": true, "least_direct_gap_eV": 5.0, "density_g_per_cm3": 2.92, "volume_Å3_per_atom": 24.61, "magnetic_order": "none", "dimensions_of_bonding": 3, "is_polar": false, "nearest_neighbours_Å": {"Zn–Cl": 2.47, "Y–Cl": 2.64, "Na–Cl": 2.8}, "neighbours": {"Na": "6 Cl at 2.80 Å [NaCl₆ octahedron]", "Y": "6 Cl at 2.64 Å [YCl₆ octahedron, angles 82 to 93°]", "Zn": "6 Cl at 2.47 Å [ZnCl₆ octahedron]", "Cl": "1 Zn at 2.47 Å, 1 Y at 2.64 Å and 1 Na at 2.80 Å"}, "shortest_distances_of_other_pairs_Å": {"Y–Zn": 3.76}, "lowest_mixture_of_other_formulas": [{"formula": "YCl3", "space_group": "Cmcm", "share_of_atoms": 0.444, "formation_energy_eV_per_atom": -2.705, "structure_is_from": "our own calculations"}, {"formula": "Na2ZnCl4", "space_group": "Pnma", "share_of_atoms": 0.389, "formation_energy_eV_per_atom": -1.849, "structure_is_from": "the Materials Project"}, {"formula": "ZnCl2", "space_group": "P4_2/nmc", "share_of_atoms": 0.167, "formation_energy_eV_per_atom": -1.424, "structure_is_from": "the Materials Project"}], "energy_above_that_mixture_meV_per_atom": 22}, "structure": {"cell": {"a": 6.517, "c": 12.044}, "sites": [["Na", "2b", 0, 0, 0], ["Y", "2c", "1/3", "2/3", 0.25], ["Zn", "2d", "2/3", "1/3", 0.25], ["Cl", "12i", 0.0204, 0.3643, 0.6308]], "relaxed_in": "r²SCAN+rVV10", "before_relaxation": {"source": "a calculated one from the Alexandria database", "space_group": "P-31c", "cell": {"a": 6.631, "c": 12.56}, "sites": [["Na", "2b", 0, 0, 0], ["Y", "2c", "1/3", "2/3", 0.25], ["Zn", "2d", "2/3", "1/3", 0.25], ["Cl", "12i", 0.0179, 0.367, 0.6344]]}}, "notes_on_the_results": {"notes": ["Through its 6 Cl, Na shares corners with 6 Y and 6 Zn. Through its 6 Cl, Y shares edges with 3 Zn, and corners with 6 Na. Through its 6 Cl, Zn shares edges with 3 Y, and corners with 6 Na.", "The formation energy is relative to bcc Na, hcp Y (ferromagnetic in r²SCAN+rVV10, unlike the real metal; the moments lower that metal by about 40 meV per Y atom), hcp Zn and Cl₂ molecules.", "The YCl₃ in the mixture lies 29 meV per atom below a measured form, which is in space group C2/m (COD 1528118).", "No moments survive from a start with parallel spins.", "The band gap is direct, at Γ."], "on_the_method": {"known_error": "On compounds with a large volume per atom in our tests, it missed measured formation enthalpies by 0.06 eV per atom and volumes by 1.7% on average. Its competing phases and elements may have used any of our builds. Put on one zero, their energies agreed within 0.13 meV per atom in nine of ten, but about one magnetic run in fifty ended in another state."}}, "run_times": {"relaxation_and_ground_state": ["The learned potential PET-MAD, first guess at the structure, which DFT may not use (18 atoms): 12 s on 4 vCPUs (Intel Xeon).", "r²SCAN+rVV10 single point (18 atoms, 32 k-points, spin-polarised): 33 s on 4 vCPUs (Intel Xeon).", "r²SCAN+rVV10 single point (18 atoms, 108 k-points): 7 s on 16 vCPUs (Intel Xeon).", "r²SCAN+rVV10 relaxation (18 atoms, 32 k-points, 6 steps): 10 s on 16 vCPUs (Intel Xeon).", "r²SCAN+rVV10 single point with band energies, 2 runs (18 atoms, 32 k-points): 8 s (bands at 31 k-points) and 9 s (bands at 22 k-points) on 16 vCPUs (Intel Xeon).", "Together these used 12 vCPU-minutes."]}}